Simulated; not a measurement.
{"formula": "TmScO2Te", "space_group": "P2_1/m", "property": "band gap", "method": {"name": "HSE06, without phonons or spin–orbit coupling, but for the values that name the coupling", "program": "our DFT code", "known_error": "In our tests on six semiconductors with 4f electrons in the core, HSE06's gap was narrower than the measured one, mostly an edge of absorption, by 0.35 eV on average and by up to 0.6."}, "notes": ["HSE06's band edges were sought on its k-mesh, at points where the ground state's bands lie at or near their edges, and where its own levels pointed to a narrower gap. So a place that symmetry doesn't fix is usually taken from those bands, and is only rough.", "Real 4f levels can lie within the gap, and absorb light below it.", "Coordinates of k are in the reciprocal axes of the conventional cell.", "The remaining notes are on the crystal's structure and ground state.", "Tm is calculated as trivalent, with its 4f electrons held in the core, so their moment and levels are left out. Its PAW file is pslibrary's, regenerated with an added f projector that was set by agreement with VASP.", "Tm's empty 4f level may really lie below the conduction band, and narrow the gap.", "The ground state's values with spin–orbit coupling are our DFT code's without it, plus the changes that VASP finds in r²SCAN, since our DFT code can't add it with our PAW files that hold 4f electrons in the core."], "caution": "The crystal's structure or ground state is in some doubt; see the notes after the results.", "structure": {"cell": {"a": 6.556, "b": 3.947, "c": 7.372, "beta": 107.6}, "sites": [["Tm", "2e", 0.1721, 0.25, 0.4249], ["Sc", "2e", 0.1462, 0.25, 0.9128], ["O", "2e", 0.9805, 0.25, 0.6275], ["O", "2e", 0.9848, 0.25, 0.1134], ["Te", "2e", 0.5423, 0.25, 0.2489]], "relaxed_in": "r²SCAN", "starting_structure": "a calculated one from the Alexandria database"}, "values": {"band_gap_eV": 2.11, "gap_type": "indirect", "valence_top_at": "Γ", "conduction_bottom_at": "near k = (0.5, 0.45, −0.5)", "least_direct_gap_eV": 2.98, "least_direct_gap_at": "Γ", "band_gap_with_spin_orbit_eV": 2.01, "least_direct_gap_with_spin_orbit_eV": 2.88}, "ground_state": {"method": "r²SCAN", "program": "our DFT code", "energy_above_hull_meV_per_atom": 0, "band_gap_eV": 1.7, "band_gap_with_spin_orbit_eV": 1.59, "magnetic_order_without_4f_moments": "none"}, "notes_on_the_results": {"notes": ["The gap with spin–orbit coupling is HSE06's, less the 0.10 eV that the coupling takes from the gap in VASP's r²SCAN on this structure. That is only an estimate, and may be too wide, since VASP's band edges weren't searched for. The least direct gap with it is estimated in the same way. The coupling can't be added in our DFT code, since our PAW files with 4f electrons in the core are only scalar-relativistic.", "The remaining notes are on the crystal's structure and ground state.", "The ground state's band edges weren't searched for again with spin–orbit coupling, so its gap with that may be too wide."]}, "run_times": {"this_property": ["Our DFT code, HSE06 single point with band energies (10 atoms, 50 k-points, bands at 7 k-points): 1.8 min on 16 vCPUs (Intel Xeon)."]}}